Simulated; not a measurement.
{"formula": "Ba2BiScO6", "space_group": "Fm-3m", "property": "dielectric response", "method": {"name": "r²SCAN perturbation theory, at 0 K", "program": "dft", "known_error": "In our tests of r²SCAN on salts of Pb or Bi, without spin–orbit coupling, the static permittivity was typically 17% from the measured one and up to 68% (12 crystals), and no electronic permittivity under 10 was compared with a measurement."}, "notes": ["The indices and the reflectance, at normal incidence, hold well below the gap and above the vibrations, and the polarisability is by Clausius and Mossotti's relation.", "Tensors have x along a and y in the plane of a and b, and a Born tensor is that of the atom at its site's listed position, with a row for each direction of the field.", "The listed frequencies are harmonic, at Γ and transverse, with each degenerate set given once. Stability away from Γ wasn't calculated.", "The remaining notes are on the crystal's structure and ground state.", "The gap in r²SCAN is typically 20 to 30% too narrow, by our tests."], "values": {"static_permittivity": 26.8, "electronic_permittivity": 4.64, "ionic_permittivity": 22.2, "refractive_index": 2.15, "principal_refractive_indices": [2.154, 2.154, 2.154], "birefringence": 0.0, "reflectance_below_the_gap": 0.134, "electronic_polarisability_Å3_per_formula_unit": 19.3, "static_permittivity_tensor": [[26.8, 0, 0], [0, 26.8, 0], [0, 0, 26.8]], "electronic_permittivity_tensor": [[4.64, 0, 0], [0, 4.64, 0], [0, 0, 4.64]], "born_charges_e": [{"site": "Ba", "mean": 2.72}, {"site": "Bi", "mean": 5.04}, {"site": "Sc", "mean": 4.8}, {"site": "O", "mean": -2.55, "tensor": [[-3.75, 0, 0], [0, -1.94, 0], [0, 0, -1.94]]}], "infrared_active_frequencies_cm-1": [112, 231, 301, 549], "permittivity_that_each_adds": [9.83, 10.5, 0.42, 1.43], "other_optical_frequencies_cm-1": [35, 105, 212, 338, 498, 713], "highest_polar_longitudinal_frequency_cm-1": 672}, "structure": {"cell": {"a": 8.383}, "sites": [["Ba", "8c", 0.25, 0.25, 0.25], ["Bi", "4a", 0, 0, 0], ["Sc", "4b", 0.5, 0.5, 0.5], ["O", "24e", 0.2499, 0, 0]], "relaxed_in": "r²SCAN", "starting_structure": "a calculated one from the Alexandria database"}, "ground_state": {"method": "r²SCAN", "program": "dft", "energy_above_hull_meV_per_atom": 0, "magnetic_order": "none"}, "notes_on_the_results": {"notes": ["Of the 22.2 that the ions add to the mean permittivity, 10.5 comes from the vibration at 231 cm⁻¹ (kinetic energy 69% O and 21% Bi) and 9.83 from that at 112 cm⁻¹ (55% Ba, 25% Bi and 19% O). The polar vibrations' mean frequency, weighted by what each adds and taken over inverse squares, is 149 cm⁻¹.", "The lowest optical vibration's kinetic energy is 100% O, and the highest one's 100% O.", "The structure's symmetry forbids piezoelectricity."]}, "run_times": {"this_property": ["r²SCAN DFPT Γ-point phonons, permittivity and Born charges with their ground state (10 atoms, 5×5×5 k-mesh, further k-points of its own for the field's response): 26 s on 16 vCPUs (AMD EPYC)."]}}